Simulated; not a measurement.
{"formula": "TbPdZn", "space_group": "P-62m", "property": "optical response and colour of a metal", "method": {"name": "r²SCAN", "program": "our DFT code", "known_error": "In our tests on 21 metals, its reflectance near 633 nm missed the measured one by 4 percentage points in the median, but by 19 to 28 in copper, TiN and AuAl₂, and in an earlier test by 38 in VN."}, "notes": ["The spectrum is that of independent particles, without local fields or spin–orbit coupling. The free electrons' damping isn't calculated, but taken as 0.1 eV. The transitions between bands are smeared by 0.1 eV, and their lifetimes, which would smooth peaks and dips, are left out.", "A reflectance is a flat surface's at normal incidence, and the colour is that of its mirror reflection in daylight. They and ε are means over polarisations. The film is free-standing and has that mean ε, and the sunlight is AM1.5G. The sphere is far smaller than the wavelength, and a value for a range is a mean over photon energy. The dip is the lowest clear local minimum from 390 to 750 nm, and its place is only rough.", "The 4f electrons of Tb are held in the core, so every transition from or to them is missing.", "The lowest plasmon is taken as the first energy at which ε₁ rises through zero with an ε₂ under 2, or under 5 if that zero is sharp. The strongest peak of energy loss can lie far higher. Over 8 eV ε₁ often grazes zero, so the plasmon can be many eV wide, and another zero could have counted. Its energy hasn't been tested against measurement.", "The remaining notes are on the crystal's structure and ground state.", "A real form can lie above another if it is made at high pressure or temperature. DFT can also misrank two forms, as r²SCAN puts rutile above anatase, and hcp Co above bcc.", "Tb is calculated as trivalent, with its 4f electrons held in the core, so their moment and levels are left out. Its PAW file is pslibrary's, regenerated with an added f projector that was set by agreement with VASP."], "caution": "The crystal's structure or ground state is in some doubt; see the notes after the results.", "structure": {"cell": {"a": 7.26, "c": 3.84}, "sites": [["Tb", "3f", 0.4059, 0, 0], ["Pd", "1a", 0, 0, 0], ["Pd", "2d", "1/3", "2/3", 0.5], ["Zn", "3g", 0.7514, 0, 0.5]], "relaxed_in": "r²SCAN", "starting_structure": "a calculated one from the Materials Project"}, "values": {"unscreened_plasma_energy_of_free_electrons_eV": 3.83, "least_unscreened_plasma_energy_over_polarisations_eV": 3.28, "polarisation_of_plasmon_and_onset": "along c", "lowest_plasmon_eV": 12.77, "interband_onset_eV": null, "reflectance_percent": {"450 nm": 46, "550 nm": 48, "633 nm": 59, "650 nm": 60}, "permittivity_at_633_nm": {"ε1": -6.6, "ε2": 13}, "dip_in_reflectance": {"wavelength_nm": 390, "reflectance_percent": 43}, "interband_ε2": {"0.5 eV": 105, "0.75 eV": 65, "1 eV": 36, "1.25 eV": 25, "1.5 eV": 18, "2 eV": 12, "3 eV": 10, "5 eV": 6.4}, "plasmonic_quality_−ε1/ε2_at_633_nm": 0.52, "colour_CIELAB": {"L*": 77, "a*": 4, "b*": 4, "C*": 5}, "sunlight_absorbed_by_an_opaque_piece_percent": 37, "daylight_through_a_10_nm_film_percent": 34, "width_of_hyperbolic_range_eV": 0.0, "absorption_of_a_small_sphere_in_water_um2_per_um3": {"400 to 700 nm": 22, "700 to 1350 nm": 5.4}, "mean_interband_ε2_from_800_to_2500_nm": 45}, "ground_state": {"method": "r²SCAN", "program": "our DFT code", "energy_above_hull_meV_per_atom": 10, "magnetic_order_without_4f_moments": "none"}, "notes_on_the_results": {"notes": ["The free electrons' plasma energy is 3.83 eV (3.3 across c and 4.7 along c). The plasmon is given for light polarised along c, where the crystal conducts best. That polarisation's ε₁ first rises through zero at 3.05 eV, but with an ε₂ of 10 that is too damped to count as a plasmon. The lowest zero that is sharp, or has little loss, is the plasmon at 12.77 eV.", "For light polarised along c, the ε₂ of the transitions between bands is already over 1 at 0.3 eV, the lowest energy that is looked at, so no onset is given. A clear window, in which it stays under 1 just above the plasmon, is looked for only where the plasmon lies under 5 eV.", "The absorption of a small sphere of it in water has no strong, clear peak between 0.5 and 5 eV, but rises to 75 μm² per μm³ by 5 eV. The sphere's plasmon needs ε₁ near −3.5 and a small ε₂.", "From 3.06 eV to 3.44 eV, ε₁ is negative for one polarisation and positive for another. But to count as hyperbolic it has to be larger in size than ε₂ in both, and no such range is 0.05 eV wide. Within that stretch it comes nearest at 3.32 eV, where ε is −1.4 + 10i across c and 0.66 + 11i along c.", "The remaining notes are on the crystal's structure and ground state.", "The crystal lies 10 meV per atom above another structure of this formula, one built by analogy with a form of YPdZn, in space group Pnma."]}, "run_times": {"this_property": ["Our DFT code, r²SCAN single point with independent-particle optics (9 atoms, 396 k-points, 81 empty bands): 65 min on 4 vCPUs (AMD EPYC)."]}}